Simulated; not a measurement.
{"formula": "BiOF", "space_group": "Pnma", "property": "band gap", "method": {"name": "HSE06, without phonons or spin–orbit coupling, but for the values that name the coupling", "program": "dft", "known_error": "In our tests on 56 compounds of Tl, Pb or Bi, HSE06 without spin–orbit coupling missed the measured gap by 0.5 eV on average, and was usually too wide."}, "notes": ["The change that spin–orbit coupling makes to the gap is from HSE06 made self-consistent with it.", "In our tests on 16 gaps under 4 eV, HSE06 with the coupling was 0.2 eV narrower than measured on average, and it can be 1 eV narrower in an ionic crystal.", "Coordinates of k are in the reciprocal axes of the conventional cell."], "caution": "The crystal's structure or ground state is in some doubt; see the notes after the results.", "values": {"band_gap_eV": 4.39, "gap_type": "indirect", "valence_top_at": "zone-boundary point k = (0.5, 0, 0.5)", "conduction_bottom_at": "Γ", "least_direct_gap_eV": 4.45, "least_direct_gap_at": "Γ", "band_gap_with_spin_orbit_eV": 4.12, "least_direct_gap_with_spin_orbit_eV": 4.15}, "measured": ["Measured on BiOF (P4/nmm): band gap 3.64 eV.", "Measured on BiOF (P4/nmm): band gap 3.93 eV (powder, diffuse reflectance).", "Measured on BiOF (matlockite (PbFCl) type, P4/nmm): band gap 3.6 eV.", "Measured on BiOF (P4/nmm): band gap 3.4 eV."], "structure": {"cell": {"a": 6.463, "b": 3.607, "c": 7.697}, "sites": [["Bi", "4c", 0.2039, 0.25, 0.0969], ["O", "4c", 0.0042, 0.25, 0.8647], ["F", "4c", 0.1456, 0.25, 0.414]], "relaxed_in": "r²SCAN", "starting_structure": "a calculated one from the Materials Project"}, "ground_state": {"method": "r²SCAN", "program": "dft", "energy_above_hull_meV_per_atom": 38, "band_gap_eV": 3.67, "band_gap_with_spin_orbit_eV": 3.4, "magnetic_order": "none"}, "notes_on_the_results": {"notes": ["The remaining notes are on the crystal's structure and ground state.", "The crystal lies 38 meV per atom above another structure of this formula, one built by analogy with a form of ScOF, in space group Pbcm.", "Another structure of this formula, a measured one (COD 1008842) in space group P4/nmm, lies 36 meV per atom below the crystal."]}, "run_times": {"this_property": ["HSE06 single point with band energies, 2 runs (12 atoms, 45 k-points): 13 s (bands at 2 k-points) and 15 s (bands at 6 k-points) on 16 vCPUs (AMD EPYC).", "HSE06+SOC single point with band energies (12 atoms, 45 k-points, bands at 2 k-points): 80 s on 16 vCPUs (AMD EPYC).", "Together these used 29 vCPU-minutes."]}}